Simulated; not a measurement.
{"formula": "Cs4CaSn3Br12", "space_group": "Im-3m", "property": "effective masses", "method": {"name": "r²SCAN+rVV10 without spin–orbit coupling or phonons, as the bare bands' conductivity masses, averaged over each edge's carriers at 300 K", "program": "The DFT code and BoltzTraP2 26.3.1", "known_error": "In our tests against HSE06 with spin–orbit coupling, r²SCAN's mean masses were 8% off for the electrons of 12 semiconductors and 13% off for the holes of nine, which were mostly too light."}, "notes": ["The distance to the next band is the least at one k-point, among the states within 0.1 eV of the edge.", "Spin–orbit coupling on its heavy atoms can change the masses markedly.", "The calculated cell is nearly 4 copies of a smaller one. That folds the bands, so the next band can be the same one, brought from another wavevector.", "The remaining notes are on the crystal's structure and ground state.", "The gap of a halide in r²SCAN+rVV10 is typically 25 to 35% too narrow, by our tests.", "With spin–orbit coupling a gap in r²SCAN+rVV10 is usually too narrow, so it needn't be nearer the real one than the gap without."], "structure": {"cell": {"a": 11.516}, "sites": [["Cs", "8c", 0.25, 0.25, 0.25], ["Ca", "2a", 0, 0, 0], ["Sn", "6b", 0, 0.5, 0.5], ["Br", "12d", 0.25, 0, 0.5], ["Br", "12e", 0.2467, 0, 0]], "relaxed_in": "r²SCAN+rVV10", "starting_structure": "a calculated one from the Alexandria database"}, "values": {"electron_mass_mₑ": 0.29, "electron_density_of_states_mass_mₑ": 1.3, "effective_density_of_conduction_states_at_300_K_per_cm3": 3.6e+19, "distance_to_the_next_conduction_band_eV": 0.0, "hole_mass_mₑ": 0.21, "hole_density_of_states_mass_mₑ": 0.19, "effective_density_of_valence_states_at_300_K_per_cm3": 2.1e+18, "distance_to_the_next_valence_band_eV": 1.45}, "ground_state": {"method": "r²SCAN+rVV10", "program": "dft", "energy_above_hull_meV_per_atom": 15, "magnetic_order": "none"}, "notes_on_the_results": {"notes": ["Three bands meet at the conduction bottom, to within 5 meV."]}, "run_times": {"this_property": ["r²SCAN+rVV10 single point with band energies, 6 runs (20 atoms, 3×3×3 k-mesh): from 9 s (bands at 10 k-points) to 2.0 min (bands at 320 k-points) on 16 vCPUs (Intel Xeon), summing to 6.0 min.", "r²SCAN+rVV10 single point with band energies (20 atoms, 3×3×3 k-mesh, bands at 1 k-point): 18 s on 4 vCPUs (Intel Xeon).", "BoltzTraP2, band interpolation and Boltzmann transport (20 atoms, 5 bands, 460 irreducible k-points): 6 s on 4 vCPUs (AMD EPYC).", "Together these used 97 vCPU-minutes."]}}